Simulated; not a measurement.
{"material": "A free film of θ (C2/m) Al2O3 with (100) faces, 6 layers of cations thick, in a 2×1 cell, at its crystal's own lattice, with 5 × (H2O taken up) on each face of the cell", "series": ["A free film of θ (C2/m) Al2O3 with (100) faces, 6 layers of cations thick, in a 2×1 cell, at its crystal's own lattice, with n × (H2O taken up) on each face of the cell. What changes is the number n.", "A free film of θ (C2/m) Al2O3 with (100) faces, 6 layers of cations thick, in a 2×1 cell, at its crystal's own lattice, with both faces ended alike. What changes is the ending."], "method": "Plane-wave PAW DFT in VASP 6.6.1, with static nuclei and a 600 eV cutoff, on a neutral periodic film of Al24O46H20 with 14 Å of vacuum and a dipole correction. It was cut from the crystal's r²SCAN+rVV10 structure (indexed on a cell of 11.771, 2.904 and 5.610 Å at 90.0°, 104.0° and 90.0°), with a face of 5.807 × 5.610 Å at 90.0°. Energies are on a 2×2 k-mesh that is shifted off Γ. Levels are on a 2×2 one with Γ, which can miss a band's edge, and so are HSE06's energies, as differences from r²SCAN+rVV10's. One-shot HSE06 is HSE06's energy and levels on r²SCAN+rVV10's orbitals, without self-consistency. There is no vibrational energy, substrate or electrode. The learned potential PET-MAD, with an electrostatic term of ours, relaxed 1194 arrangements of a face on 2 cuts of the crystal, with the inside held, and then 64 whole films. It also relaxed 6 starts made from the forms that like films take at another thickness or strain, in a smaller cell or in a like compound. With steps from PET-MAD, r²SCAN+rVV10 relaxed 7 structures, and this is the lowest that keeps the phase. The others ended +0.04, +1.09, +1.18, +1.19, +1.19 and +1.25 eV from it. No larger cell was searched, and no other phase unless this film or a like one fell into it. Its cations were cut only as they can be in the face's smallest cell. Every atom was free, with no symmetry. The other functionals' values are single points on that structure and on its crystal's. By our own marks, a film keeps its phase if at most a twentieth of its middle layers' bonds break, as few are new, and as vectors they lie within 0.35 Å of the crystal's on average. A bond that moves by over 1.2 Å counts as broken.", "known_errors": ["r²SCAN+rVV10's adsorption energies of water, with no vibrations, against 10 heats measured on oxides' powders: 39% off on average (our mark is 25%), and 10 are too large in size; the changes between them are 59% off (mark 50%), and 26 of 33 go the right way. This missed our marks.", "r²SCAN+rVV10's adsorption energies of water and ammonia, with no vibrations, against 6 from thermal desorption off single faces of TiO2 and MgO: 24% off on average (our mark is 25%), and 5 are too large in size; the changes between them are 40% off (mark 50%), and 6 of 6 go the right way. This met our marks.", "r²SCAN+rVV10's surface energies with water, against 7 measured on powders: 62% off on average (our mark is 25%), and 0 are too large in size; the changes between them are 92% off (mark 50%), and 13 of 17 go the right way. This missed our marks.", "The crystals' ionisation energies in HSE06, one-shot or self-consistent, against 9 from photoemission on oxides and GaN: 7% off on average (our mark is 10%), and 3 are too large in size; the changes between them are 71% off (mark 50%), and 24 of 27 go the right way. This missed our marks.", "A search with twice the effort, from another seed, found a lower form, by over 0.02 J/m², in 3 of 34 films with an ending or moved ions that keep their phase. The largest gain was 0.09 J/m², or 8% of their mean surface energy.", "The records give the forms so found, but a film with no such start may have missed as much.", "With hydrogen on the faces, the levels depend on which of several nearly tied arrangements is lowest. In 33 of our first 94 watered films with several forms, those within 0.1 eV of each other differed by over 0.5 eV in the vacuum's step, and by up to 1.9 eV, or 30% of an ionisation energy.", "In PBEsol, Quantum ESPRESSO's energies for each area differ from VASP's by 1.1% on average, in 82 of our bare films.", "On average over the 27 of our bare Al2O3 films that had both, one-shot HSE06 differs from self-consistent HSE06 by 0.2% in the energy for each area, +0.06 eV (+0.8%) in the ionisation energy and -0.01 eV (-0.2%) in the gap."], "doubts": ["Some of these results are doubtful; see the notes after them."], "thickness_at_the_crystal's_density_nm": 1.71, "r²SCAN+rVV10_phase": "Of the 52 bonds that its middle has as cut, it has broken 0, and it has made 0 new. As vectors they lie 0.01 Å from the crystal's. The coordination there is 4.9. So it keeps its phase.", "energies": {"about": "The film's energy over that of its crystal and the gases, for the area of its two faces, so it's their mean. The cell takes up 10 H2O, as free molecules at 0 K.", "surface_energy_J_per_m2": {"r²SCAN+rVV10": -1.35, "r²SCAN": -1.256, "PBEsol": -1.341, "LDA": -1.992, "one-shot HSE06": -0.995}, "the_compound's_usual_phase": "α (corundum, R-3c)", "the_film's_energy_over_that_phase's_crystal_and_the_gases_meV_per_cation": {"r²SCAN+rVV10": -151.9, "r²SCAN": -158.2, "PBEsol": -132.6, "LDA": -209.8, "one-shot HSE06": -123.4}, "its_own_crystal's_part_of_that_meV_per_cation": {"r²SCAN+rVV10": 76.9, "r²SCAN": 54.6, "PBEsol": 94.7, "LDA": 127.8, "one-shot HSE06": 45.1}, "coverage": "15.35 × (H2O taken up) per nm²", "energy_of_the_change_from_the_bare_film_eV": {"for": "each (H2O taken up)", "r²SCAN+rVV10": -0.955, "r²SCAN": -0.835, "PBEsol": -0.842, "LDA": -1.182, "one-shot HSE06": -0.679, "methods_agree_on_the_sign": "yes"}}, "r²SCAN+rVV10_stress": {"about": "The film's stress beyond its crystal's, as the mean of its two faces. It's positive where a face would shrink, and x is along the cell's first axis.", "surface_stress_N_per_m": {"xx": 2.36, "yy": -0.88, "xy": -0.02}}, "levels_eV": {"the_top's_vacuum_over_the_bottom's": {"r²SCAN+rVV10": 0.01, "r²SCAN": 0.01, "PBEsol": 0.01, "LDA": 0.01}, "about_the_edges": "Against the vacuum beside each face. The film's own edges are its last filled and first empty levels, wherever in the film they lie. The crystal's edges are those of the bulk, placed by the mean potential at the middle layers' cations, so they leave out surface states and confinement.", "the_film's_own_edges": {"r²SCAN+rVV10": {"top": {"ionisation_energy": 6.39, "electron_affinity": 1.34}, "bottom": {"ionisation_energy": 6.39, "electron_affinity": 1.34}, "gap": 5.05}, "one-shot HSE06": {"top": {"ionisation_energy": 7.24, "electron_affinity": 1.19}, "bottom": {"ionisation_energy": 7.23, "electron_affinity": 1.19}, "gap": 6.05}}, "the_crystal's_edges": {"r²SCAN+rVV10": {"top": {"ionisation_energy": 6.32, "electron_affinity": 0.75}, "bottom": {"ionisation_energy": 6.31, "electron_affinity": 0.75}, "gap": 5.56}, "one-shot HSE06": {"top": {"ionisation_energy": 7.16, "electron_affinity": 0.59}, "bottom": {"ionisation_energy": 7.15, "electron_affinity": 0.58}, "gap": 6.57}}, "change_in_the_crystal's_ionisation_energy_from_the_bare_film_as_the_faces'_mean": {"r²SCAN+rVV10": -0.72, "one-shot HSE06": -0.72, "methods_agree_on_the_sign": "yes"}}, "r²SCAN+rVV10_structure": {"about": "Coordinations are Hoppe's effective ones, with their weighted bond lengths. An anion's charge is Bader's, with its hydrogens'. A face's anions are those down to 1.2 Å under its outer layer of cations.", "space_group_within_0.05_A": "P-1", "its_cut_leaves_two_like_faces": true, "the_crystal": {"coordination": 4.9, "bond_A": 1.85, "bader_charge_e": 2.5, "anions": ["8 O on 3 cations at 1.81 Å, -1.66 e", "4 O on 4 cations at 1.93 Å, -1.68 e"]}, "layers_of_cations_from_the_top": {"coordination": [5.4, 4.9, 4.9, 4.9, 4.9, 5.4], "bond_A": [1.876, 1.853, 1.85, 1.85, 1.853, 1.876], "bader_charge_e": [2.52, 2.51, 2.51, 2.51, 2.51, 2.52]}, "spacings_between_them_A": [3.096, 2.845, 2.867, 2.845, 3.096], "their_changes_from_the_crystal's_percent": [7.9, 0.1, 0.0, 0.1, 8.0], "each_face's_anions_and_any_foreign_ones_inside": {"top": ["1 O on 3 cations at 1.81 Å, -1.66 e", "2 O on 4 cations at 1.94 Å, -1.67 e", "1 OH on 1 cation at 1.84 Å, -0.80 e", "5 OH on 2 cations at 1.87 Å, -0.85 e", "2 OH2 on 0 cations, -0.01 e"], "bottom": ["1 O on 3 cations at 1.81 Å, -1.66 e", "2 O on 4 cations at 1.94 Å, -1.67 e", "1 OH on 1 cation at 1.84 Å, -0.79 e", "5 OH on 2 cations at 1.87 Å, -0.85 e", "2 OH2 on 0 cations, -0.01 e"]}, "cell_A": [[5.807, 0.0, 0.0], [0.0, 5.61, 0.0], [0.0, 0.0, 37.6]], "fractional_positions": {"H": "0.9726 0.2382 0.8139; 0.3661 0.2888 0.7960; 0.9787 0.4835 0.7951; 0.7048 0.7982 0.7917; 0.6073 0.4134 0.7904; 0.4954 0.3927 0.7467; 0.5340 0.0653 0.7454; 0.1240 0.9235 0.7392; 0.9604 0.3192 0.7336; 0.7506 0.3608 0.6795; 0.4990 0.8397 0.3205; 0.2892 0.8813 0.2664; 0.1257 0.2770 0.2609; 0.7157 0.1353 0.2547; 0.7545 0.8078 0.2533; 0.6428 0.7872 0.2097; 0.5450 0.4025 0.2083; 0.2713 0.7176 0.2049; 0.8840 0.9119 0.2040; 0.2775 0.9628 0.1861", "O": "0.0775 0.3531 0.8041; 0.5238 0.2602 0.7873; 0.7604 0.6647 0.7782; 0.5160 0.9392 0.7280; 0.9786 0.9550 0.7276; 0.9957 0.4786 0.7249; 0.5092 0.4809 0.7242; 0.2502 0.1936 0.6791; 0.7495 0.7590 0.6773; 0.2501 0.7468 0.6748; 0.7511 0.1927 0.6745; 0.4975 0.9505 0.6280; 0.0027 0.9506 0.6278; 0.4990 0.4994 0.6254; 0.0007 0.5000 0.6254; 0.2500 0.2156 0.5773; 0.7497 0.2148 0.5773; 0.7497 0.7311 0.5751; 0.2500 0.7315 0.5743; 0.9995 0.4466 0.5269; 0.5002 0.4467 0.5268; 0.5002 0.9952 0.5234; 0.9994 0.9950 0.5234; 0.2502 0.2053 0.4767; 0.7494 0.2052 0.4767; 0.7494 0.7536 0.4733; 0.2501 0.7537 0.4732; 0.9996 0.4688 0.4258; 0.4999 0.4693 0.4250; 0.4999 0.9856 0.4228; 0.9996 0.9849 0.4228; 0.2489 0.7005 0.3747; 0.7506 0.7011 0.3747; 0.2470 0.2499 0.3723; 0.7521 0.2499 0.3720; 0.4985 0.0077 0.3255; 0.9995 0.4536 0.3253; 0.5001 0.4415 0.3228; 0.9994 0.0069 0.3210; 0.7405 0.7197 0.2759; 0.2539 0.7219 0.2752; 0.2710 0.2456 0.2725; 0.7336 0.2613 0.2720; 0.4893 0.5360 0.2219; 0.7263 0.9404 0.2127; 0.1726 0.8480 0.1959", "Al": "0.7516 0.7085 0.7296; 0.2523 0.4756 0.6983; 0.4989 0.9876 0.6788; 0.0021 0.9859 0.6779; 0.7494 0.7078 0.6255; 0.2503 0.7108 0.6234; 0.5002 0.2238 0.6033; 0.9995 0.2247 0.6032; 0.9985 0.7233 0.5486; 0.5013 0.7233 0.5485; 0.2499 0.2372 0.5278; 0.7498 0.2367 0.5278; 0.4999 0.9636 0.4723; 0.9997 0.9631 0.4723; 0.7484 0.4770 0.4516; 0.2512 0.4771 0.4515; 0.2501 0.9759 0.3969; 0.7494 0.9768 0.3968; 0.9993 0.4897 0.3767; 0.5002 0.4928 0.3746; 0.2475 0.2146 0.3221; 0.7507 0.2129 0.3213; 0.9973 0.7249 0.3018; 0.4980 0.4921 0.2704"}}, "notes_on_the_results": {"doubts": ["The bare film that its change counts from lies on another cut of the crystal, so that change includes rearranging the film from one cut to the other.", "Some of its molecules are on no cation, and can turn at little cost, so its levels and the vacuum's step are those of just one of many nearly tied arrangements."]}, "run_times": ["a crystal's r²SCAN+rVV10 relaxation in VASP, with steps from PET-MAD (10 atoms): 394 s on 16 vCPUs (Intel Xeon).", "a search of the faces with the learned potential PET-MAD, 6 runs (30 to 90 atoms): 176 to 1,502 s each on 16 vCPUs (AMD EPYC, Intel Xeon).", "a film's r²SCAN+rVV10 relaxation in VASP, with steps from PET-MAD (30 atoms): 309 s on 16 vCPUs (AMD EPYC).", "a film's r²SCAN+rVV10 relaxation in VASP, with steps from PET-MAD, 8 runs (90 atoms): 535 to 2,168 s each on 32 vCPUs (AMD EPYC, Intel Xeon).", "relaxations with the learned potential PET-MAD, 4 runs (30 to 90 atoms): 32 to 91 s each on 8 vCPUs (AMD EPYC, Intel Xeon).", "a film's single points in VASP, in r²SCAN+rVV10, r²SCAN, PBEsol and the LDA, with Bader's charges by critic2 (90 atoms): 1,071 s on 32 vCPUs (AMD EPYC).", "a film's one-shot HSE06 single point in VASP, after one in r²SCAN+rVV10, 2 runs (30 to 90 atoms): 154 to 815 s each on 16 vCPUs (Intel Xeon).", "a crystal's single points in VASP, in r²SCAN+rVV10, r²SCAN, PBEsol and the LDA, with Bader's charges by critic2, 2 runs (10 to 20 atoms): 132 to 187 s each on 16 vCPUs (AMD EPYC).", "a crystal's one-shot HSE06 single point in VASP, after one in r²SCAN+rVV10 (20 atoms): 72 s on 16 vCPUs (Intel Xeon).", "a crystal's one-shot HSE06 single point in VASP, after one in r²SCAN+rVV10, 3 runs (10 atoms): 91 to 212 s each on 8 vCPUs (AMD EPYC).", "a crystal's r²SCAN+rVV10 relaxation in VASP, with steps from PET-MAD (10 atoms): 409 s on 8 vCPUs (AMD EPYC).", "a crystal's single points in VASP, in r²SCAN+rVV10, r²SCAN, PBEsol and the LDA, with Bader's charges by critic2, 2 runs (10 atoms): 132 to 185 s each on 8 vCPUs (AMD EPYC).", "a film's single points in VASP, in r²SCAN+rVV10, r²SCAN, PBEsol and the LDA, with Bader's charges by critic2 (30 atoms): 259 s on 16 vCPUs (AMD EPYC).", "a film's HSE06 single point in VASP, after one in r²SCAN+rVV10 (30 atoms): 613 s on 32 vCPUs (AMD EPYC).", "a crystal's HSE06 single point in VASP, after one in r²SCAN+rVV10 (10 atoms): 283 s on 16 vCPUs (AMD EPYC).", "a molecule's r²SCAN+rVV10 relaxation in VASP, and its single points in the other functionals (3 atoms): 457 s on 16 vCPUs (AMD EPYC)."]}